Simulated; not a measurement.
{"formula": "CsCeCuS3", "space_group": "Cmcm", "property": "electric field gradients and quadrupole couplings", "method": {"name": "r²SCAN+rVV10", "program": "dft", "known_error": "In our tests on 74 crystals, 83 quadrupole couplings of various elements lay typically 10% from the measured ones, and within 25% four times in five, though small ones can be far off."}, "notes": ["The gradients are for atoms at rest. Vzz is the tensor's principal value of largest size. A coupling is the size of eQVzz/h, for the isotope's tabulated quadrupole moment Q (Stone, IAEA, INDC(NDS)-0833, 2021). A site's number counts its element's sites in the structure's order.", "Spin–orbit coupling is left out, which can move the gradients at and beside Ce. In our tests it moved some heavy elements' by next to nothing, and Bi's in Bi₂Se₃ by over half.", "The remaining notes are on the crystal's structure and ground state.", "r²SCAN leaves the 4f electron of trivalent Ce at the Fermi level, which can make an insulator a metal. A partly filled 4f shell has several states in r²SCAN, and a calculation can end in one that is up to 0.1 eV per atom above the lowest.", "r²SCAN+rVV10 puts Cu's and Ag's filled d levels too high, so such a compound's gap is typically 0.6 to 1.1 eV too narrow, and can close."], "caution": "Some of these results are doubtful; see the notes after them.", "structure": {"cell": {"a": 4.023, "b": 15.088, "c": 10.41}, "sites": [["Cs", "4c", 0, 0.2606, 0.25], ["Ce", "4a", 0, 0, 0], ["Cu", "4c", 0, 0.5351, 0.25], ["S", "4c", 0, 0.9488, 0.25], ["S", "8f", 0, 0.3852, 0.5625]], "relaxed_in": "r²SCAN+rVV10", "starting_structure": "a calculated one from the Materials Project"}, "values": {"sites": {"Cs": {"Vzz_1e21_V_per_m2": 6.68, "asymmetry": 0.82, "isotope": "133Cs", "quadrupole_coupling_size_MHz": 0.554, "highest_NQR_line_MHz": 0.11}, "Ce": {"Vzz_1e21_V_per_m2": 6.39, "asymmetry": 0.52}, "Cu": {"Vzz_1e21_V_per_m2": 0.49, "asymmetry": 0.94, "Vzz_axis": "along b", "isotope": "63Cu", "quadrupole_coupling_size_MHz": 2.6, "highest_NQR_line_MHz": 1.48}, "S1": {"Vzz_1e21_V_per_m2": 5.13, "asymmetry": 0.6, "isotope": "33S", "quadrupole_coupling_size_MHz": 8.61, "highest_NQR_line_MHz": 4.55}, "S2": {"Vzz_1e21_V_per_m2": 4.59, "asymmetry": 0.1, "isotope": "33S", "quadrupole_coupling_size_MHz": 7.7, "highest_NQR_line_MHz": 3.86}}}, "ground_state": {"method": "r²SCAN+rVV10", "program": "dft", "energy_above_hull_meV_per_atom": 0, "magnetic_order": "none"}, "notes_on_the_results": {"notes": ["By Löwdin's projections, Cu's d orbitals hold 9.70 electrons, and dxy + dx²−y² − (dxz + dyz)/2 − dz² is −0.03, with z along the axis of Vzz. These counts move charge from anions to cations, so they compare only between sites with like neighbours, and to about 0.03 electron. A positive imbalance makes Vzz more positive, but uneven p orbitals, which aren't counted, often outweigh it.", "Where the asymmetry is near 1, Vzz's sign and axis say little.", "The remaining notes are on the crystal's structure and ground state.", "Its Ce comes out tetravalent, with no moment, which is doubtful in a compound without N, O, F or Cl: in our tests Ce was trivalent in all 30 such compounds that had a gap and a measured structure, though most of their formulas ask for that. So the real crystal, if it exists, may have moments on Ce, and then a narrower gap or none, whatever the method's usual error."]}, "run_times": {"this_property": ["r²SCAN+rVV10 single point with electric field gradients (12 atoms, 120 k-points): 70 s on 4 vCPUs (AMD EPYC).", "r²SCAN+rVV10 single point (12 atoms, 120 k-points): 50 s on 4 vCPUs (AMD EPYC).", "Together these used 8.0 vCPU-minutes."]}}